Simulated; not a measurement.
{"formula": "ZnAlON", "space_group": "Pca2_1", "property": "phonon spectrum", "method": {"name": "harmonic phonons by finite displacements in r²SCAN", "program": "The DFT code for the forces and phonopy 4.13 for the interpolation, with our own scripts for the force constants and sums", "known_error": "In our tests of r²SCAN on insulators without moments, the highest optical frequency at Γ, without any longitudinal shift, was typically 1.3% from the measured one (91 crystals) and the entropy at 298 K 1.2% (62), with nine in ten within about 6 and 4%, but one soft polar mode was 30% too low."}, "notes": ["The force constants are from frozen waves at 8 distinct wavevectors, on a superlattice that is at least 10 Å across.", "The LO–TO splitting is from Born charges and ε∞ found by perturbation theory with r²SCAN.", "The optical frequencies at Γ are without the shift of the longitudinal modes.", "The sums over the modes are given whether or not the crystal survives to each temperature, and leave out anharmonicity and thermal expansion.", "An instability between the calculated wavevectors could be missed, as could a weak one to a uniform strain.", "The Debye temperature is that of a Debye spectrum with the same mean frequency, and can lie far from the usual one, which rests on the sound waves.", "The dispersion's lines are in the reciprocal axes of the conventional cell, and run from Γ up to the wave that doubles the primitive cell. A point with * is interpolated, which is least sure for the lowest branches, and can make a real mode imaginary. At ζ = 0 the longitudinal modes have their shift for that direction.", "Wavevectors q are in the reciprocal axes of the conventional cell.", "The remaining notes are on the crystal's structure and ground state.", "The gap in r²SCAN is typically 20 to 30% too narrow, by our tests."], "values": {"has_imaginary_modes": false, "highest_frequency_cm-1": 936, "optical_frequencies_at_gamma_cm-1": [69, 95, 103, 125, 126, 128, 141, 171, 178, 196, 226, 243, 258, 279, 290, 318, 328, 344, 385, 415, 424, 436, 439, 442, 456, 493, 502, 520, 543, 544, 561, 579, 598, 639, 650, 661, 662, 680, 708, 725, 738, 829, 838, 838, 907], "highest_longitudinal_frequency_at_gamma_cm-1": 936, "frequencies_at_zone_boundary_cm-1": {"q = (0, 1/2, 0)": [57, 73, 86, 92, 98, 100, 115, 116, 144, 161, 176, 183, 199, 218, 226, 247, 269, 285, 320, 326, 345, 387, 411, 419, 440, 448, 458, 466, 484, 499, 514, 537, 561, 577, 583, 587, 639, 650, 663, 670, 680, 708, 724, 764, 839, 840, 912, 933], "q = (1/2, 0, 0)": [77, 77, 91, 91, 109, 109, 145, 145, 162, 162, 187, 187, 191, 191, 258, 258, 276, 276, 310, 310, 345, 345, 418, 418, 447, 447, 473, 473, 507, 507, 529, 529, 555, 555, 588, 588, 650, 650, 688, 688, 697, 697, 743, 743, 842, 842, 877, 877], "q = (0, 1/2, 1/2)": [80, 80, 98, 98, 111, 111, 126, 126, 148, 148, 186, 186, 229, 229, 246, 246, 260, 260, 296, 296, 326, 326, 413, 413, 462, 462, 464, 464, 492, 492, 540, 540, 573, 573, 589, 589, 654, 654, 659, 659, 734, 734, 736, 736, 855, 855, 867, 867], "q = (0, 0, 1/2)": [81, 81, 90, 90, 119, 119, 122, 122, 169, 169, 189, 189, 200, 200, 249, 249, 277, 277, 290, 290, 318, 318, 426, 426, 458, 458, 469, 469, 479, 479, 545, 545, 578, 578, 588, 588, 654, 654, 656, 656, 730, 730, 756, 756, 833, 833, 873, 873], "q = (1/2, 1/2, 0)": [84, 84, 89, 89, 112, 112, 133, 133, 152, 152, 187, 187, 204, 204, 264, 264, 272, 272, 318, 318, 346, 346, 410, 410, 453, 453, 467, 467, 492, 492, 538, 538, 560, 560, 583, 583, 650, 650, 689, 689, 701, 701, 730, 730, 853, 853, 876, 876], "q = (1/2, 1/2, 1/2)": [93, 93, 93, 93, 119, 119, 119, 119, 171, 171, 171, 171, 256, 256, 256, 256, 276, 276, 276, 276, 355, 355, 355, 355, 463, 463, 463, 463, 510, 510, 510, 510, 582, 582, 582, 582, 662, 662, 662, 662, 742, 742, 742, 742, 851, 851, 851, 851], "q = (1/2, 0, 1/2)": [103, 103, 103, 103, 126, 126, 126, 126, 180, 180, 180, 180, 251, 251, 251, 251, 272, 272, 272, 272, 352, 352, 352, 352, 459, 459, 459, 459, 518, 518, 518, 518, 583, 583, 583, 583, 662, 662, 662, 662, 742, 742, 742, 742, 852, 852, 852, 852]}, "dispersion_cm-1": {"(ζ, 0, 0)": {"ζ = 0": [0, 0, 0, 69, 95, 105, 125, 126, 128, 141, 171, 178, 196, 227, 243, 258, 279, 290, 318, 328, 344, 385, 418, 424, 436, 442, 456, 493, 502, 504, 520, 543, 550, 561, 579, 602, 639, 661, 662, 680, 705, 725, 731, 738, 829, 838, 864, 907], "ζ = 1/4*": [51, 57, 81, 93, 96, 105, 112, 135, 152, 168, 175, 181, 184, 209, 245, 267, 282, 288, 292, 321, 349, 388, 405, 406, 442, 449, 463, 494, 505, 506, 517, 541, 549, 562, 580, 598, 644, 656, 669, 686, 702, 715, 735, 742, 831, 852, 857, 899], "ζ = 1/2": [77, 77, 91, 91, 109, 109, 145, 145, 162, 162, 187, 187, 191, 191, 258, 258, 276, 276, 310, 310, 345, 345, 418, 418, 447, 447, 473, 473, 507, 507, 529, 529, 555, 555, 588, 588, 650, 650, 688, 688, 697, 697, 743, 743, 842, 842, 877, 877]}, "(0, ζ, 0)": {"ζ = 0": [0, 0, 0, 69, 95, 103, 126, 127, 128, 141, 171, 178, 196, 226, 243, 276, 279, 290, 318, 328, 344, 385, 415, 424, 439, 442, 452, 456, 493, 503, 520, 543, 544, 561, 585, 598, 639, 650, 662, 671, 680, 709, 725, 767, 838, 838, 907, 936], "ζ = 1/4*": [40, 44, 70, 83, 96, 107, 116, 117, 135, 143, 174, 179, 206, 227, 241, 252, 274, 288, 321, 324, 345, 386, 413, 425, 435, 446, 457, 458, 489, 503, 514, 539, 552, 570, 582, 595, 639, 650, 663, 671, 680, 708, 724, 766, 839, 839, 909, 934], "ζ = 1/2": [57, 73, 86, 92, 98, 100, 115, 116, 144, 161, 176, 183, 199, 218, 226, 247, 269, 285, 320, 326, 345, 387, 411, 419, 440, 448, 458, 466, 484, 499, 514, 537, 561, 577, 583, 587, 639, 650, 663, 670, 680, 708, 724, 764, 839, 840, 912, 933]}, "(0, 0, ζ)": {"ζ = 0": [0, 0, 0, 75, 95, 103, 125, 126, 129, 142, 171, 178, 196, 226, 244, 258, 279, 290, 319, 328, 344, 385, 415, 425, 436, 439, 442, 484, 493, 502, 520, 544, 561, 576, 579, 598, 650, 657, 661, 680, 709, 725, 738, 752, 829, 838, 838, 911], "ζ = 1/4*": [55, 56, 83, 99, 105, 105, 113, 139, 147, 148, 184, 186, 200, 221, 232, 261, 279, 282, 287, 294, 320, 387, 403, 429, 444, 450, 456, 482, 497, 512, 522, 532, 566, 579, 581, 591, 651, 656, 656, 669, 727, 736, 736, 755, 830, 837, 847, 899], "ζ = 1/2": [81, 81, 90, 90, 119, 119, 122, 122, 169, 169, 189, 189, 200, 200, 249, 249, 277, 277, 290, 290, 318, 318, 426, 426, 458, 458, 469, 469, 479, 479, 545, 545, 578, 578, 588, 588, 654, 654, 656, 656, 730, 730, 756, 756, 833, 833, 873, 873]}}, "density_of_states": {"bin_width_cm-1": 50, "percent_of_modes": [0, 8, 9, 8, 5, 9, 4, 3, 5, 8, 6, 8, 1, 8, 7, 1, 4, 4, 1]}, "mean_frequency_cm-1": 423, "mean_frequency_by_element_cm-1": {"Zn": 176, "Al": 448, "O": 502, "N": 565}, "debye_temperature_of_the_mean_frequency_K": 811, "widest_gap_cm-1": 62, "branch_groups": [{"branches": 36, "range_cm-1": [0, 602], "kinetic_energy_percent": {"Zn": 33, "Al": 26, "N": 24, "O": 16}}, {"branches": 8, "range_cm-1": [639, 767], "kinetic_energy_percent": {"O": 75, "Al": 21}}, {"branches": 4, "range_cm-1": [829, 936], "kinetic_energy_percent": {"N": 72, "Al": 25}}], "zero_point_energy_meV_per_atom": 78.6, "vibrational_free_energy_meV_per_atom": {"50 K": 78, "100 K": 77, "200 K": 69, "298 K": 55, "600 K": -23, "1000 K": -180}, "vibrational_entropy_J_per_K_mol_atoms": {"50 K": 1.2, "100 K": 4.4, "200 K": 11.1, "298 K": 17.3, "600 K": 31.4, "1000 K": 43.3}, "isochoric_heat_capacity_J_per_K_mol_atoms": {"50 K": 2.7, "100 K": 6.8, "200 K": 13.2, "298 K": 17.4, "600 K": 22.4, "1000 K": 24.0}, "isochoric_specific_heat_at_298_K_J_per_g_K": 0.569, "mean_on_site_force_constant_N_per_m": {"Zn": 175, "Al": 388, "O": 281, "N": 300}, "rms_displacement_along_one_axis_at_298_K_Å": {"Zn": 0.091, "Al": 0.065, "O": 0.075, "N": 0.08}, "rms_displacement_along_one_axis_at_0_K_Å": {"Zn": 0.045, "Al": 0.043, "O": 0.053, "N": 0.054}, "rms_displacement_by_axis_at_298_K_Å": {"Zn": {"a": 0.089, "b": 0.098, "c": 0.085}, "Al": {"a": 0.064, "b": 0.069, "c": 0.063}, "O": {"a": 0.071, "b": 0.085, "c": 0.069}, "N": {"a": 0.084, "b": 0.074, "c": 0.083}}}, "structure": {"cell": {"a": 5.38, "b": 7.073, "c": 5.049}, "sites": [["Zn", "4a", 0.1588, 0.0651, 0], ["Al", "4a", 0.0774, 0.6168, 0.1065], ["O", "4a", 0.1296, 0.5533, 0.7621], ["N", "4a", 0.0265, 0.1465, 0.6612]], "relaxed_in": "r²SCAN", "starting_structure": "a calculated one from the Open Quantum Materials Database"}, "ground_state": {"method": "r²SCAN", "program": "dft", "energy_above_hull_meV_per_atom": 65, "magnetic_order": "none"}, "notes_on_the_results": {"notes": ["The zone's boundary is listed only where a wave doubles the cell. The softest mode there has 93% of its kinetic energy on Zn, and moves the atoms mostly along c. Zn moves furthest.", "The remaining notes are on the crystal's structure and ground state.", "The crystal lies 65 meV per atom above another structure of this formula, one from OQMD in space group Pmc2_1."]}, "run_times": {"this_property": ["r²SCAN single point (16 atoms, 192 k-points): 38 s on 4 vCPUs (AMD EPYC).", "r²SCAN single point, 108 runs: from 13 s (16 atoms, 192 k-points) to 30 s (32 atoms, 96 k-points) on 16 vCPUs, summing to 40 min.", "r²SCAN DFPT permittivity and Born charges with their ground state (16 atoms, 72 k-points, further k-points of its own for the field's response): 19 s on 16 vCPUs (AMD EPYC).", "phonopy, phonon spectrum and thermal properties from given force constants (16 atoms): 3 s on 4 vCPUs (AMD EPYC).", "phonopy, phonon density of states from given force constants (16 atoms): 2 s on 4 vCPUs (AMD EPYC).", "phonopy, phonon dispersion from given force constants (16 atoms): 1 s on 4 vCPUs (AMD EPYC).", "Together these used 11 vCPU-hours."]}}